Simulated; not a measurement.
{"formula": "Al2Te5", "space_group": "C2/m", "property": "point defect", "of": {"defect": "Te vacancy", "site": ["Te", "4i", 0.4116, 0, 0.1242]}, "method": {"name": "r²SCAN+rVV10 supercell at one k-point, searched from several starting structures in PBEsol, corrected for its size, and set against HSE06's band edges", "program": "VASP 6.6.1, with our DFT code for the band edges and the permittivity, and pydefect 0.10.1 for the correction", "known_error": "Seven anion vacancies' levels were 0.6 eV from measured ones on average; formation energies were 0.5 eV off for Schottky and Frenkel pairs, nearly all in halides, and a like calculation of neutral oxygen vacancies was 0.8 eV off."}, "notes": ["Charges from +2 to −2 were calculated, in a supercell of 49 atoms whose images lie 9.9 Å apart. There, at one mean-value k-point, away from Γ, VASP relaxed 17 defect structures with PBEsol, and then, with r²SCAN+rVV10, the best at each charge that the defect held. A relaxation stops, often at its first step in the second functional, once it is predicted to gain under 4 meV more in the first or 8 meV in the second, and that gain is counted. One that runs out of steps may have up to 50 meV left. The size correction (after Kumagai and Oba) uses a static permittivity of 8 to 55 by axis. Of three sites it is on the one that is lowest at a charge of 0, by 0.33 and 1.36 eV in PBEsol. Its other charges were started only there, and on another site its levels may differ.", "The remaining notes are on the crystal's structure and ground state.", "Without spin–orbit coupling, a narrow gap in r²SCAN+rVV10 of a compound of Sb, Te, Hg or Tl can be too wide as well as too narrow."], "caution": "Some of these results are doubtful; see the notes after them.", "values": {"host_band_gap_eV": 1.43, "stable_charges": [0, -1, -2], "further_charges_may_be_stable": true, "transition_levels": [{"charges": "0/-1", "above_valence_band_eV": 0.88, "below_conduction_band_eV": 0.54}, {"charges": "-1/-2", "above_valence_band_eV": 0.99, "below_conduction_band_eV": 0.44}], "formation_energy_with_fermi_level_at_valence_band_top_eV": {"0": 1.2, "-1": 2.08, "-2": 3.07}, "formation_energy_with_fermi_level_in_mid_gap_eV": 1.2, "growth_for_these_energies": {"favours_the_defect": "most", "chemical_potentials_from_elements_at_0_K_eV": {"Te": -0.03}, "in_equilibrium_with": ["solid Al₂Te₃ from the Materials Project"]}, "opposite_growth": {"chemical_potentials_from_elements_at_0_K_eV": {"Te": 0.0}, "in_equilibrium_with": ["elemental Te"], "adds_to_formation_energy_eV": 0.03}, "unpaired_electrons": {"0": 0, "-1": 1, "-2": 0}, "capture_of_a_carrier": {"charge_before": -1, "captures": "hole", "zero_phonon_line_eV": 0.88, "relaxation_energy_eV": 0.38, "mean_phonon_energy_meV": 11, "huang_rhys_factor": 36.0, "classical_barrier_to_nonradiative_capture_eV": 0.16, "emission_peak_if_radiative_eV": 0.5, "emission_width_at_300_K_eV": 0.33}}, "structure": {"cell": {"a": 13.705, "b": 4.168, "c": 9.945, "beta": 126.79}, "sites": [["Al", "4i", 0.3726, 0, 0.5972], ["Te", "2a", 0, 0, 0], ["Te", "4i", 0.182, 0, 0.607], ["Te", "4i", 0.4116, 0, 0.1242]], "relaxed_in": "r²SCAN+rVV10", "starting_structure": "a calculated one from the Materials Project"}, "ground_state": {"method": "r²SCAN+rVV10", "program": "our DFT code", "energy_above_hull_meV_per_atom": 0, "magnetic_order": "none"}, "notes_on_the_results": {"notes": ["Aligned by the mean electrostatic potential, HSE06's valence-band top lies 0.19 eV below r²SCAN+rVV10's, and its conduction-band bottom 0.07 eV above r²SCAN+rVV10's, whose gap is 1.16 eV with the supercell's settings. These values leave out spin–orbit coupling, which narrows the ground state's gap by 0.03 eV. Unless it is said below, a deep level stays put while those edges move, so its depth changes by that edge's shift.", "At a charge of 0, its nearest Al (at first 2.57 Å away) moves about 0.1 Å inwards, and its 2 nearest Te (at first 3.02 Å away) move by up to 0.1 Å outwards and 0.8 Å inwards. At a charge of −1, with one unpaired electron and 53% of the atoms' spin on two Te, its nearest Al (at first 2.57 Å away) moves about 0.35 Å inwards, and its 2 nearest Te (at first 3.02 Å away) move about 0.5 Å inwards. At a charge of +2, its nearest Al (at first 2.57 Å away) moves about 0.15 Å inwards, and its 2 nearest Te (at first 3.02 Å away) move about 0.25 Å inwards. At a charge of −2, its nearest Al (at first 2.57 Å away) moves about 0.5 Å inwards, and its 2 nearest Te (at first 3.02 Å away) move about 0.5 Å inwards.", "At a charge of −1 the defect can capture a hole from the valence-band top, which frees 0.88 eV. The atoms then move, by 10.2 amu^½ Å in mass-weighted distance, and give 0.38 eV to phonons, so the emission peaks at 0.50 eV. Of that relaxation, 0.05 eV is the correction for the cell's size, mostly for the ions' polarisation beyond it. The motion and its forces are only those within the cell. By the forces that set off that motion, the phonons' mean energy is 11 meV, and so the Huang–Rhys factor is 36. That makes the band 0.15 eV wide at half its height in the cold, and 0.33 eV at 300 K. The two states' parabolas cross 0.16 eV up, which is the classical barrier to capture without light. Any error in HSE06's gap passes into these energies. Stiff modes rule the phonons' mean energy, so the Huang–Rhys factor is a lower bound. In our tests in GaN, this method's emission peaks were 0.15 to 0.9 eV too low.", "The energy at a charge of +2 turns on whether one of its orbitals shifts with a band edge from r²SCAN to HSE06, so neither that nor its levels are settled. A separate search, for the crystal's doping limits, found this defect lower, with a formation energy at the valence-band top of 0.85 eV at a charge of +3, 0.65 eV at +2, 1.86 eV at −1 and 2.19 eV at −2, though perhaps on another site. So a stable charge or a level may be missing or wrong here. Whether a charge more positive than 0 is stable isn't known, since that turns on an energy that this method can't give.", "These numbers aren't settled, and are only for information. With the Fermi level at the valence-band top, the formation energy came out at 1.16 eV at a charge of +2 and 1.27 eV at +1. Counted from the valence-band top, the runs put the level (+2/0) at 0.02 eV.", "The charge −1 is stable by only 0.05 eV, which is within this method's error, so it may not be stable at all."]}, "run_times": {"this_property": ["Our DFT code, r²SCAN single point, 2 runs (7 atoms): 9 s (48 k-points) and 14 s (180 k-points) on 4 vCPUs (AMD EPYC).", "Our DFT code, r²SCAN single point with band energies, 4 runs (7 atoms): from 9 s (48 k-points, bands at 10 k-points) to 16 s (48 k-points, bands at 61 k-points) on 4 vCPUs (AMD EPYC), summing to 54 s.", "Our DFT code, HSE06 single point with band energies (7 atoms, 81 k-points, bands at 8 k-points): 2.5 min on 16 vCPUs (AMD EPYC).", "Our DFT code, r²SCAN DFPT Γ-point phonons, permittivity and Born charges with their ground state (7 atoms, 81 k-points, 192-point k-mesh for the density and further k-points of its own for the field's response): 77 s on 16 vCPUs (AMD EPYC).", "pydefect, finite-size charge corrections, 17 runs: 2 to 4 s each on 4 vCPUs, summing to 44 s.", "Its runs, timed or not, include those on the perfect crystal, and any on an element, but not those behind its hull of competing phases."]}}